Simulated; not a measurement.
{"formula": "Sr3Y4Te8", "space_group": "C2/m", "property": "relaxed structure and formation energy", "method": {"name": "r²SCAN+rVV10", "program": "dft"}, "notes": ["A learned potential took the relaxation's first steps, and DFT finished it. No distortion of lower symmetry was looked for, except any that an order of spins or orbitals brings, so the crystal may be unstable against one.", "The values with spin–orbit coupling rest on a further run, with no atom moved. All the others leave it out.", "The hull is built from a list of measured and predicted phases of these elements, in the same method. Most of those were relaxed by a learned potential and then loosely by DFT, which in a few left the potential's cell as it was.", "In our tests the cohesive energies of 22 transition metals missed by 0.4 eV per atom on average, and a compound carries its elements' errors in proportion.", "The states at the Fermi level are averaged over about 0.1 eV.", "A label such as Sr1 counts that element's sites, in the structure's order.", "The formation energy is relative to fcc Sr (ferromagnetic in r²SCAN+rVV10, unlike the real metal; the moments lower that metal by about 8 meV per Sr atom), hcp Y (ferromagnetic in r²SCAN+rVV10, unlike the real metal; the moments lower that metal by about 40 meV per Y atom) and trigonal Te.", "Our list of phases has no other structure of this formula, so none was compared."], "values": {"formation_energy_eV_per_atom": -1.757, "energy_above_hull_meV_per_atom": 61, "cohesive_energy_eV_per_atom": 4.64, "band_gap_eV": 0.0, "states_at_fermi_level_per_eV_per_atom": 0.3, "unenhanced_sommerfeld_coefficient_mJ_per_K2_per_mol_of_atoms": 0.7, "density_g_per_cm3": 5.35, "volume_Å3_per_atom": 33.93, "magnetic_order": "none", "formation_energy_with_spin_orbit_eV_per_atom": -1.748, "band_gap_with_spin_orbit_eV": 0.0, "states_at_fermi_level_with_spin_orbit_per_eV_per_atom": 0.3, "dimensions_of_bonding": 3, "is_polar": false, "nearest_neighbours_Å": {"Y–Te": 3.06, "Sr–Te": 3.16}, "neighbours": {"Sr1": "6 Te (2 at 3.25 and 4 at 3.26 Å) [SrTe₆ octahedron]", "Sr2": "6 Te (2 at 3.16, 2 at 3.17 and 2 at 3.18 Å) [SrTe₆ octahedron, angles 87 to 93°]", "Y1": "6 Te (2 at 3.06 and 4 at 3.09 Å) [YTe₆ octahedron]", "Y2": "6 Te (2 at 3.10, 2 at 3.13 and 2 at 3.15 Å) [YTe₆ octahedron]", "Y3": "6 Te (2 at 3.16, 2 at 3.17 and 2 at 3.18 Å) [YTe₆ octahedron]", "Te1": "3 Y (1 at 3.09 and 2 at 3.18 Å) and 3 Sr (2 at 3.16 and 1 at 3.25 Å)", "Te2": "3 Y (1 at 3.13 and 2 at 3.16 Å) and 2 Sr at 3.18 Å", "Te3": "4 Y (1 at 3.09, 1 at 3.15 and 2 at 3.17 Å) and 1 Sr at 3.26 Å", "Te4": "2 Y at 3.06 and 3.10 Å and 3 Sr (2 at 3.17 and 1 at 3.26 Å)"}, "lowest_mixture_of_other_formulas": [{"formula": "SrTe", "space_group": "Fm-3m", "share_of_atoms": 0.4, "formation_energy_eV_per_atom": -2.04, "structure_is_from": "the Materials Project"}, {"formula": "Y5Te6", "space_group": "C2/m", "share_of_atoms": 0.367, "formation_energy_eV_per_atom": -1.663, "structure_is_from": "Alexandria"}, {"formula": "Y3Te4", "space_group": "C2/m", "share_of_atoms": 0.233, "formation_energy_eV_per_atom": -1.682, "structure_is_by_analogy": true}], "energy_above_that_mixture_meV_per_atom": 61}, "structure": {"cell": {"a": 12.645, "b": 12.675, "c": 8.872, "beta": 134.29}, "sites": [["Sr", "2a", 0, 0, 0], ["Sr", "4e", 0.25, 0.25, 0], ["Y", "2b", 0, 0.5, 0], ["Y", "2d", 0, 0.5, 0.5], ["Y", "4f", 0.25, 0.25, 0.5], ["Te", "4g", 0, 0.2561, 0], ["Te", "4h", 0, 0.253, 0.5], ["Te", "4i", 0.257, 0, 0.5127], ["Te", "4i", 0.2635, 0, 0.0116]], "relaxed_in": "r²SCAN+rVV10", "before_relaxation": {"source": "a guess, made by putting other elements into a known structure and scaling its cell", "space_group": "C2/m", "cell": {"a": 12.677, "b": 12.713, "c": 8.946, "beta": 134.55}, "sites": [["Sr", "2a", 0, 0, 0], ["Sr", "4e", 0.25, 0.25, 0], ["Y", "2b", 0, 0.5, 0], ["Y", "2d", 0, 0.5, 0.5], ["Y", "4f", 0.25, 0.25, 0.5], ["Te", "4g", 0, 0.2515, 0], ["Te", "4h", 0, 0.2491, 0.5], ["Te", "4i", 0.2494, 0, 0.5042], ["Te", "4i", 0.2545, 0, 0.0032]]}}, "notes_on_the_results": {"notes": ["Through its 6 Te, Sr1 shares edges with 4 Sr and 6 Y, and corners with 6 Y. Through its 6 Te, Sr2 shares edges with 2 Sr and 8 Y, and corners with 6 Sr (Sr–Te–Sr 176 to 179°). Through its 6 Te, Y1 shares edges with 4 Sr and 6 Y, and corners with 6 Sr. Through its 6 Te, Y2 shares edges with 6 Sr and 6 Y. Through its 6 Te, Y3 shares edges with 6 Sr and 4 Y, and corners with 6 Y (Y–Te–Y 177 to 179°).", "No lower state came from starting with parallel or opposed spins. The first, coarse run had moments, which died in the relaxation.", "Its electrons could fill whole bands, but these overlap the next by at least 1.09 eV."], "on_the_method": {"known_error": "On compounds with a large volume per atom in our tests, it missed measured formation enthalpies by 0.06 eV per atom and volumes by 1.7% on average. Its competing phases and elements may have used any of our builds. Put on one zero, their energies agreed within 0.13 meV per atom in nine of ten, but about one magnetic run in fifty ended in another state."}}, "run_times": {"relaxation_and_ground_state": ["The learned potential PET-MAD, first guess at the structure, which DFT may not use (15 atoms): 12 s on 4 vCPUs (AMD EPYC).", "r²SCAN+rVV10 single point (15 atoms, 16 k-points, spin-polarised): 27 s on 4 vCPUs (Intel Xeon).", "r²SCAN+rVV10 single point, 10 runs: from 10 s (15 atoms, 4×4×4 k-mesh, light settings) to 55 s (30 atoms, 32 k-points, spin-polarised, light settings) on 16 vCPUs (Intel Xeon), summing to 4.8 min.", "r²SCAN+rVV10 relaxation, 2 runs (15 atoms, 75 k-points, spin-polarised, 5 steps): 47 to 52 s each on 16 vCPUs (Intel Xeon).", "r²SCAN+rVV10 single point with band energies (15 atoms, 96 k-points, bands at 146 k-points): 55 s on 16 vCPUs (Intel Xeon).", "r²SCAN+rVV10 single point with density of states (15 atoms, 48 k-points, 384-point k-mesh for the density of states): 30 s on 16 vCPUs (Intel Xeon).", "r²SCAN+rVV10+SOC single point with density of states (15 atoms, 48 k-points, 384-point k-mesh for the density of states): 2.0 min on 16 vCPUs (Intel Xeon).", "Together these used 2.7 vCPU-hours."]}}